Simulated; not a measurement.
{"material": "amorphous Cu₅₈Si₂₈P₁₄", "family": "amorphous metals", "design": {"base": "Cu", "second": "P", "second_percent": 14, "third": "Si", "third_percent": 28, "fourth": null, "fourth_percent": 0}, "nominal_atomic_percent": {"Cu": 58.0, "P": 14.0, "Si": 28.0}, "method": "One cell of this glass, which learned potentials quenched from the melt and DFT then relaxed. One cell's values scatter about the glass's. So fast a quench leaves more disorder than a real glass has, and the composition may really crystallise or unmix. VASP then calculated the cells in r²SCAN at one k-point, without spin. A cell counts as relaxed if no force is over 0.15 eV/Å. A learned potential proposes how the ions follow a strain, and directions in which it slides are pinned. That can leave one cell's modulus a fifth too high. The moduli are Voigt's averages, an upper bound. Neighbours are counted within the mean of their solid-angle shells (but within 0.4 Å of the sum of their covalent radii for a pair of B or P with B, Si, P or Ge), and their means are over the atoms. The mean bond length is over all those pairs. The check against measurements used each kind of bond's median instead, and not this mean. The formation energy is from the elements' crystals and molecules, whose runs had their own cutoff and k-meshes, with no correction.", "check_against_measurements": {"summary": "Against measurements on amorphous metals, this method's mean error, and its root-mean-square error in a change, were: density 3% high and 9% (31 cases); Young's modulus 9% low and 17% (58 cases, and 2 with no value). Over amorphous materials of all sorts, they were 1% high and 2% for 50 bond lengths, and 1% high and 13% for 53 coordination numbers. No formation energy or thermal conductivity was compared. Magnetisations were compared almost only for alloys rich in Fe, Co and Ni. The spins start parallel, so a dilute alloy can keep a moment here and really be no ferromagnet, as Co₄₅Y₅₅ did, with 0.12 T.", "properties": {"density": {"bar": "missed, with an error in a change of 9%, against a bar of 5.5% and 80% for predicting no change", "least_change_taken_as_resolved": "10%"}, "Young's modulus": {"bar": "missed, with an error in a change of 17% (20% among films), against a bar of 11% and 81% for predicting no change", "least_change_taken_as_resolved": "22%"}}}, "atoms_in_the_cell": {"Cu": 58, "P": 14, "Si": 28}, "density_g_per_cm3": 5.832, "youngs_modulus_gpa": null, "mean_coordination": 9.4, "mean_bond_length_angstrom": 2.57, "formation_energy_ev_per_atom": 0.067, "bulk_modulus_gpa": null, "shear_modulus_gpa": null, "failures": [], "structure_from_the_learned_potential": {"cubic_cell_side_angstrom": 11.286, "positions_angstrom": {"Cu": [[10.065, 3.602, 1.468], [8.874, 7.743, 1.93], [1.139, 0.595, 2.914], [2.102, 3.486, 10.368], [0.161, 4.893, 9.016], [9.916, 4.232, 4.108], [8.18, 6.119, 4.329], [7.36, 8.585, 3.837], [7.673, 3.644, 2.69], [4.777, 3.052, 2.54], [4.28, 3.371, 8.953], [9.055, 1.392, 8.534], [7.815, 6.936, 6.671], [8.732, 10.692, 0.636], [7.038, 9.143, 7.761], [1.702, 6.83, 8.596], [9.71, 8.581, 10.991], [6.957, 6.117, 1.795], [6.123, 4.774, 10.561], [8.799, 10.838, 6.707], [10.924, 10.916, 10.541], [3.39, 10.708, 9.326], [5.133, 7.599, 6.945], [3.534, 5.494, 10.385], [5.319, 1.191, 10.178], [6.763, 0.408, 8.016], [10.376, 6.785, 7.28], [5.568, 5.089, 3.674], [8.393, 10.896, 4.185], [3.06, 2.664, 6.576], [0.933, 9.931, 6.527], [2.706, 2.058, 1.46], [0.25, 4.125, 6.522], [2.556, 2.927, 3.891], [0.164, 2.335, 4.665], [0.052, 2.011, 9.256], [2.788, 8.307, 3.173], [10.71, 11.285, 5.014], [4.765, 10.154, 7.15], [9.361, 1.842, 11.115], [4.951, 5.186, 6.273], [3.163, 8.2, 10.291], [4.952, 8.919, 4.538], [6.823, 2.517, 0.506], [6.605, 6.723, 8.889], [1.708, 0.971, 10.784], [6.966, 9.373, 10.457], [5.49, 7.243, 11.156], [5.92, 11.145, 3.566], [10.402, 6.097, 0.237], [2.038, 0.649, 5.176], [6.215, 11.138, 0.937], [4.96, 7.423, 2.471], [8.873, 10.231, 9.156], [6.516, 2.175, 4.494], [0.95, 9.247, 9.101], [4.577, 0.809, 5.548], [9.929, 0.636, 2.52]], "P": [[7.529, 0.584, 10.277], [4.608, 3.331, 4.929], [5.135, 8.625, 9.126], [6.127, 4.6, 8.187], [1.36, 5.396, 0.467], [9.156, 5.489, 2.303], [6.085, 6.917, 4.928], [0.963, 4.654, 4.178], [7.843, 1.854, 6.424], [9.316, 5.147, 6.156], [11.204, 8.078, 5.556], [1.337, 9.705, 2.133], [10.911, 7.219, 9.499], [9.587, 3.588, 9.258]], "Si": [[7.973, 6.694, 10.89], [9.692, 8.903, 4.062], [10.846, 11.037, 8.058], [4.521, 1.125, 7.934], [2.992, 6.501, 6.602], [8.748, 7.872, 8.772], [0.649, 1.619, 6.86], [6.702, 8.788, 1.444], [10.415, 9.557, 1.885], [7.553, 1.249, 2.479], [2.822, 8.737, 7.665], [2.311, 4.602, 8.0], [4.469, 9.84, 2.206], [0.175, 1.772, 1.063], [1.167, 3.84, 2.052], [3.784, 0.086, 0.437], [2.361, 1.723, 8.66], [1.824, 9.905, 11.227], [6.655, 10.257, 5.681], [4.804, 5.249, 1.337], [8.413, 4.236, 11.118], [9.056, 2.026, 4.429], [3.011, 9.846, 5.404], [1.663, 6.866, 4.648], [3.632, 0.768, 3.251], [2.984, 6.969, 1.039], [4.412, 3.121, 0.124], [8.12, 3.817, 7.507]]}}, "structure_relaxed_by_dft": {"cubic_cell_side_angstrom": 11.178, "positions_angstrom": {"Cu": [[9.956, 3.559, 1.522], [8.822, 7.686, 1.943], [1.191, 0.568, 2.903], [2.043, 3.476, 10.285], [0.108, 4.848, 8.801], [9.864, 4.204, 4.133], [8.061, 5.958, 4.353], [7.327, 8.491, 3.778], [7.627, 3.654, 2.621], [4.643, 3.053, 2.528], [4.213, 3.308, 8.882], [8.963, 1.404, 8.335], [7.713, 6.9, 6.62], [8.699, 10.711, 0.658], [6.923, 9.068, 7.696], [1.679, 6.739, 8.564], [9.616, 8.548, 10.901], [6.907, 6.061, 1.749], [6.075, 4.717, 10.464], [8.661, 10.671, 6.657], [10.817, 10.816, 10.444], [3.369, 10.572, 9.244], [5.043, 7.573, 6.844], [3.522, 5.447, 10.27], [5.309, 1.136, 10.098], [6.671, 0.408, 7.939], [10.232, 6.796, 7.25], [5.564, 5.033, 3.62], [8.256, 10.818, 4.17], [2.979, 2.633, 6.524], [1.011, 9.836, 6.551], [2.667, 2.071, 1.414], [0.409, 3.918, 6.395], [2.458, 2.843, 3.897], [0.071, 2.135, 4.555], [0.051, 2.075, 9.047], [2.765, 8.21, 3.152], [10.605, 11.006, 5.077], [4.628, 10.097, 6.953], [9.395, 1.872, 10.888], [4.919, 5.189, 6.181], [3.133, 8.065, 10.189], [4.917, 8.833, 4.465], [6.825, 2.512, 0.464], [6.454, 6.615, 8.772], [1.643, 0.973, 10.683], [6.9, 9.321, 10.363], [5.44, 7.175, 11.04], [5.84, 11.109, 3.566], [10.267, 6.042, 0.256], [2.102, 0.567, 5.129], [6.218, 11.008, 0.965], [4.93, 7.362, 2.428], [8.779, 10.14, 9.075], [6.424, 2.339, 4.35], [0.966, 9.164, 9.054], [4.677, 1.005, 5.551], [9.892, 0.595, 2.653]], "P": [[7.505, 0.653, 10.165], [4.482, 3.371, 4.882], [5.063, 8.56, 9.043], [6.015, 4.498, 8.097], [1.335, 5.366, 0.506], [9.109, 5.473, 2.343], [6.032, 6.867, 4.855], [0.961, 4.622, 4.183], [7.677, 1.817, 6.313], [9.252, 5.1, 6.17], [11.09, 8.041, 5.517], [1.374, 9.609, 2.097], [10.828, 7.17, 9.448], [9.474, 3.567, 9.141]], "Si": [[7.898, 6.63, 10.763], [9.654, 8.923, 4.005], [10.703, 10.893, 7.979], [4.44, 1.096, 7.904], [2.933, 6.408, 6.557], [8.614, 7.798, 8.714], [0.683, 1.476, 6.746], [6.683, 8.669, 1.404], [10.362, 9.49, 1.828], [7.497, 1.251, 2.448], [2.826, 8.607, 7.629], [2.307, 4.546, 7.956], [4.467, 9.791, 2.193], [0.154, 1.736, 1.129], [1.151, 3.815, 2.07], [3.786, 0.105, 0.435], [2.311, 1.716, 8.605], [1.869, 9.814, 11.123], [6.548, 10.1, 5.605], [4.753, 5.183, 1.33], [8.37, 4.228, 11.018], [8.907, 2.051, 4.361], [2.876, 9.563, 5.225], [1.649, 6.81, 4.603], [3.602, 0.784, 3.221], [2.961, 6.879, 1.062], [4.407, 3.061, 0.112], [7.996, 3.738, 7.414]]}}, "notes_on_the_results": {"why_null": "Values of youngs_modulus_gpa, bulk_modulus_gpa and shear_modulus_gpa that aren't known to be sound are left out."}, "run_times": ["melt and quench on the learned potential PET-MAD-S 1.6, 6 runs (100 atoms): 6,979 to 8,510 s each on 4 vCPUs (AMD EPYC).", "r²SCAN relaxation in VASP, 6 runs (100 atoms): 983 to 3,368 s each on 16 vCPUs (AMD EPYC, Intel Xeon).", "r²SCAN elastic constants in VASP, 5 runs (100 atoms): 1,424 to 2,049 s each on 16 vCPUs (AMD EPYC, Intel Xeon).", "r²SCAN elastic constants in VASP, with no result: 1,378 s on 16 vCPUs (AMD EPYC)."]}